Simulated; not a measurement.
{"formula": "Sm2GeB2O8", "space_group": "Pbcn", "property": "dielectric response", "method": {"name": "r²SCAN perturbation theory, at 0 K", "program": "our DFT code", "known_error": "In our tests against measurements, in r²SCAN, electronic permittivities of main-group and closed-shell compounds were typically 4% too high (65 crystals), and static ones under 20 were 4% off (85, mostly measured at room temperature); in oxides with 4f in the core, three electronic ones were within 7% and four static ones under 30 were 1 to 22% off."}, "notes": ["The indices and the reflectance, at normal incidence, hold well below the gap and above the vibrations, and the polarisability is by Clausius and Mossotti's relation. A single permittivity is a mean over directions, and the single index and the reflectance follow from the mean electronic permittivity. The principal indices are listed lowest first, and the birefringence is their spread.", "Tensors have x along a and y in the plane of a and b, and a Born tensor is that of the atom at its site's listed position, with a row for each direction of the field. An element's sites are numbered in the structure's order.", "The listed frequencies are harmonic, at Γ and transverse, with each degenerate set given once. Stability away from Γ wasn't calculated.", "The remaining notes are on the crystal's structure and ground state.", "Sm is calculated as trivalent, with its 4f electrons held in the core, so their moment and levels are left out. Its PAW file is pslibrary's, regenerated with an added f projector that was set by agreement with VASP.", "Sm's empty 4f level may really lie below the conduction band, and narrow the gap.", "The gap in r²SCAN is usually too narrow, unless a real 4f level lies inside it."], "values": {"static_permittivity": 11.8, "electronic_permittivity": 3.56, "ionic_permittivity": 8.29, "refractive_index": 1.89, "principal_refractive_indices": [1.868, 1.871, 1.92], "birefringence": 0.053, "reflectance_below_the_gap": 0.094, "electronic_polarisability_Å3_per_formula_unit": 15.6, "static_permittivity_tensor": [[11.1, 0, 0], [0, 11.3, 0], [0, 0, 13.1]], "electronic_permittivity_tensor": [[3.69, 0, 0], [0, 3.5, 0], [0, 0, 3.49]], "born_charges_e": [{"site": "Sm", "mean": 3.96, "tensor": [[4.23, 0, -0.12], [-0.01, 3.91, 0.14], [-0.07, -0.17, 3.74]]}, {"site": "Ge", "mean": 3.43, "tensor": [[3.56, 0, 0.02], [0, 3.27, 0], [-0.09, 0, 3.46]]}, {"site": "B", "mean": 2.43, "tensor": [[2.48, 0.22, 0.16], [-0.12, 2.33, -0.14], [0.02, 0.04, 2.49]]}, {"site": "O1", "mean": -2.08, "tensor": [[-2.37, -0.07, -0.21], [-0.11, -1.71, 0.55], [-0.14, 0.72, -2.16]]}, {"site": "O2", "mean": -1.96, "tensor": [[-2.45, 0.15, -0.22], [0.33, -1.72, -0.42], [-0.22, -0.39, -1.72]]}, {"site": "O3", "mean": -2.09, "tensor": [[-1.83, 0.04, -0.11], [0.03, -2.16, 0.14], [-0.01, 0.04, -2.28]]}, {"site": "O4", "mean": -1.98, "tensor": [[-1.84, 0.37, -0.17], [0.47, -2.29, -0.23], [-0.13, -0.15, -1.8]]}], "infrared_active_frequencies_cm-1": [67, 98, 112, 117, 126, 165, 166, 174, 175, 175, 184, 187, 200, 219, 240, 247, 247, 284, 286, 301, 323, 324, 339, 406, 412, 437, 440, 456, 457, 473, 496, 519, 543, 557, 598, 653, 670, 674, 728, 746, 748, 757, 766, 767, 775, 796, 811, 812, 834, 916, 927, 933, 954, 981, 1044, 1146], "permittivity_that_each_adds": [0.22, 0.05, 0.44, 0.07, 1.23, 0.35, 0.32, 0.5, 0.55, 0.24, 0.21, 0.43, 0.02, 0.01, 0.25, 0.29, 0.01, 0.11, 0.0, 0.24, 0.12, 0.13, 0.68, 0.08, 0.0, 0.02, 0.0, 0.33, 0.0, 0.01, 0.11, 0.0, 0.0, 0.02, 0.0, 0.01, 0.0, 0.01, 0.1, 0.04, 0.18, 0.0, 0.0, 0.1, 0.0, 0.0, 0.0, 0.33, 0.09, 0.03, 0.03, 0.02, 0.02, 0.03, 0.19, 0.0], "other_optical_frequencies_cm-1": [73, 76, 77, 85, 97, 99, 103, 105, 109, 123, 125, 126, 137, 145, 152, 153, 154, 166, 185, 186, 193, 194, 216, 223, 226, 235, 240, 245, 254, 273, 284, 302, 309, 310, 313, 320, 325, 326, 336, 351, 352, 360, 391, 404, 412, 414, 420, 427, 428, 433, 452, 462, 469, 473, 493, 495, 499, 536, 551, 596, 598, 599, 649, 650, 655, 663, 673, 728, 732, 749, 757, 764, 765, 769, 777, 808, 811, 824, 824, 827, 838, 841, 871, 877, 893, 920, 927, 936, 940, 967, 970, 972, 990, 1006, 1029, 1046, 1153], "highest_polar_longitudinal_frequency_cm-1": 1149}, "structure": {"cell": {"a": 13.606, "b": 4.442, "c": 9.38}, "sites": [["Sm", "8d", 0.1404, 0.0422, 0.0259], ["Ge", "4c", 0, 0.5745, 0.25], ["B", "8d", 0.2002, 0.4682, 0.2964], ["O", "8d", 0.0045, 0.205, 0.9012], ["O", "8d", 0.1065, 0.3447, 0.2332], ["O", "8d", 0.1922, 0.4618, 0.4489], ["O", "8d", 0.2171, 0.2211, 0.7406]], "relaxed_in": "r²SCAN", "starting_structure": "a measured one from the Crystallography Open Database"}, "ground_state": {"method": "r²SCAN", "program": "our DFT code", "energy_above_hull_meV_per_atom": 0, "magnetic_order_without_4f_moments": "none"}, "notes_on_the_results": {"notes": ["Of the 8.29 that the ions add to the mean permittivity, 1.23 comes from the vibration at 126 cm⁻¹ (kinetic energy 54% Sm and 41% O) and 0.68 from that at 339 cm⁻¹ (66% O and 28% Ge). The lowest vibration that adds 0.1 or more is at 67 cm⁻¹ (66% Sm, 17% O and 16% Ge), and adds 0.22. The polar vibrations' mean frequency, weighted by what each adds and taken over inverse squares, is 171 cm⁻¹.", "The lowest optical vibration's kinetic energy is 66% Sm, 17% O and 16% Ge, and the highest one's 71% B and 29% O.", "The structure's symmetry forbids piezoelectricity."]}, "run_times": {"this_property": ["Our DFT code, r²SCAN DFPT Γ-point phonons, permittivity and Born charges with their ground state (52 atoms, 16 k-points, 64-point k-mesh for the field's response in a reduced basis): 31 min on 16 vCPUs (Intel Xeon)."]}}